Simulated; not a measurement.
{"formula": "SrCa5Mg3", "space_group": "P6_3/mcm", "property": "plasma frequency and Fermi velocity", "method": {"name": "r²SCAN", "program": "The DFT code and BoltzTraP2 26.3.1", "known_error": "In our tests on 28 metals, its plasma frequencies missed the measured ones by 13% in the median and were mostly too high, most of all in the magnets Fe and FeSn, at 1.7 and 2.6 times the measured."}, "notes": ["BoltzTraP2 interpolated the bands from 9324 irreducible k-points. The sums over the Fermi surface are at 300 K, without spin–orbit coupling. The plasma frequency is Drude's, unscreened. All electrons are taken to have one mean free path λ, which isn't calculated. Correlations that make electrons heavier are left out."], "values": {"plasma_frequency_eV": 3.02, "rms_fermi_velocity_1e5_m_per_s": 3.81, "resistivity_times_mean_free_path_1e-16_ohm_m2": 22.4, "lowest_plasma_frequency_eV": 2.81, "highest_plasma_frequency_eV": 3.4, "resistivity_times_mean_free_path_along_best_axis_1e-16_ohm_m2": 17.2, "resistivity_times_mean_free_path_along_worst_axis_1e-16_ohm_m2": 26.4}, "structure": {"cell": {"a": 10.222, "c": 7.274}, "sites": [["Sr", "2b", 0, 0, 0], ["Ca", "4d", "1/3", "2/3", 0], ["Ca", "6g", 0.3385, 0, 0.25], ["Mg", "6g", 0.6657, 0, 0.25]], "relaxed_in": "r²SCAN", "starting_structure": "a calculated one from the Alexandria database"}, "ground_state": {"method": "r²SCAN", "program": "dft", "energy_above_hull_meV_per_atom": 60, "magnetic_order": "none"}, "notes_on_the_results": {"notes": ["The plasma frequency is 2.81 eV in the ab plane and 3.40 along c, with a root mean square of 3.02. On their own k-mesh, these sums have 0.88 states per eV and atom at the Fermi level.", "The resistivity times λ is 26.4 × 10⁻¹⁶ Ω m² in the ab plane and 17.2 along c, with a harmonic mean of 22.4."]}, "run_times": {"this_property": ["r²SCAN single point with band energies, 23 runs (18 atoms, 96 k-points): from 15 s (bands at 20 k-points) to 3.6 min (bands at 1,330 k-points) on 16 vCPUs, summing to 30 min.", "BoltzTraP2, band interpolation and Boltzmann transport, 6 runs (18 atoms): from 2 s (13 bands, 20 irreducible k-points) to 25 s (14 bands, 1,330 irreducible k-points) on 4 vCPUs (AMD EPYC), summing to 43 s.", "BoltzTraP2, band interpolation and Boltzmann transport, 2 runs (18 atoms, 14 bands): 82 s (3,458 irreducible k-points) and 9.7 min (9,324 irreducible k-points) on 32 vCPUs (AMD EPYC).", "Together these used 14 vCPU-hours."]}}